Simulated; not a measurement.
{"formula": "Hf2FeCo3", "space_group": "R-3m", "property": "Bader charges", "method": {"name": "r²SCAN, with Bader's analysis of the density", "program": "our DFT code", "known_error": "In our tests on over 100 crystals, our DFT code's and VASP's mean charges of an element differed by 0.01 e in the median, and by about 0.3 e at most, in perchlorates, where our DFT code's match a calculation with all the electrons."}, "notes": ["A Bader charge is not an oxidation state: in a salt it's usually smaller, and in an alloy it also counts how the atoms share the space.", "Our own script averages the atoms' charges, and gives any maximum of the density on a bond between two like atoms of a non-metal or metalloid to those atoms.", "Electrons between the atoms, as in an electride, count as an atom's unless the density has a maximum there.", "The values leave out spin–orbit coupling.", "The remaining notes are on the crystal's structure and ground state.", "r²SCAN puts the magnetic metals Cr, Fe and Co too low in energy beside many of their compounds, so one that has been made can seem unstable, most of all where that element is among its competing phases.", "r²SCAN can give a metal moments that are too large, or that the real one lacks, and can choose the wrong order."], "values": {"mean_charges_e": {"Hf": 1.39, "Fe": -0.41, "Co": -0.79}, "mean_basin_volumes_Å3": {"Hf": 13.8, "Fe": 13.3, "Co": 14.1}}, "structure": {"cell": {"a": 4.953, "c": 11.766}, "sites": [["Hf", "6c", 0, 0, 0.3735], ["Fe", "3a", 0, 0, 0], ["Co", "9d", 0.5, 0, 0.5]], "relaxed_in": "r²SCAN", "starting_structure": "a calculated one from the Alexandria database"}, "ground_state": {"method": "r²SCAN", "program": "our DFT code", "energy_above_hull_meV_per_atom": 71, "magnetic_order": "ferromagnetic"}, "run_times": {"this_property": ["Our DFT code, r²SCAN single point with Bader charges (6 atoms, 10×10×10 k-mesh, spin-polarised): 62 s on 4 vCPUs (AMD EPYC)."]}}